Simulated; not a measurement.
{"formula": "ScZr3N4", "space_group": "Pm-3m", "property": "electron–phonon coupling and superconductivity", "method": {"name": "Harmonic phonons and their coupling to the electrons by linear response in r²SCAN, without spin–orbit coupling, and then the isotropic Eliashberg equations, with an assumed μ* of 0.13, the conventional value (arXiv:cond-mat/9604124), which we take at the phonons' root mean square energy", "program": "dft", "known_error": "In our tests on 39 superconductors it gave 0.3 to 5.5 times the measured transition temperature, and typically 1.3 times, on 20 its λ was typically 1.5 times the value inferred from experiment, and a few metals that hardly superconduct, or don't, got transitions of up to 12 K."}, "notes": ["The mesh of phonons stands for a supercell 16 Å wide. The electrons' smearing of 0.4 eV, with which the phonons were calculated, can hide a weak charge-density wave. For the sums over the Fermi surface, the phonons and their coupling were interpolated onto a much denser mesh.", "Our own script gets the gap at 0 K, which is Δ and not 2Δ, from the isotropic transition by Mitrović's fit, the coherence length from that gap, and the penetration depth from λ and the plasma energy, as means over directions for a crystal without defects."], "structure": {"cell": {"a": 4.563}, "sites": [["Sc", "1a", 0, 0, 0], ["Zr", "3c", 0, 0.5, 0.5], ["N", "1b", 0.5, 0.5, 0.5], ["N", "3d", 0.5, 0, 0]], "relaxed_in": "r²SCAN", "starting_structure": "a calculated one from the Alexandria database"}, "values": {"electron_phonon_coupling_lambda": 0.6, "lambda_by_the_element_that_moves": {"Sc": 0.08, "Zr": 0.29, "N": 0.23}, "three_lowest_branches_share_of_lambda_percent": 17, "most_strongly_coupled_share_of_the_zone_that_gives_half_of_lambda_percent": 44, "superconducting_temperature_K": 5.6, "superconducting_temperature_at_other_mu_star_K": {"0.10": 8.3, "0.16": 3.5}, "superconducting_temperature_anisotropic_K": 6.3, "superconducting_temperature_by_mcmillans_formula_K": 6.3, "superconducting_temperature_by_allen_and_dynes_formula_K": 6.5, "superconducting_gap_meV": 0.86, "gap_spread_percent": 58, "london_penetration_depth_nm": 32, "coherence_length_nm": 150, "sommerfeld_coefficient_with_phonon_enhancement_mJ_per_K2_per_mol_of_formula_units": 8.5, "states_of_both_spins_at_fermi_level_per_eV_per_atom": 0.28, "plasma_energy_eV": 7.7, "root_mean_square_fermi_speed_1e6_m_per_s": 0.98, "coupling_weighted_logarithmic_mean_phonon_energy_meV": 35, "coupling_weighted_root_mean_square_phonon_energy_meV": 43, "lambda_times_mean_square_phonon_energy_meV2": 1100, "phonon_energy_below_which_half_of_lambda_lies_meV": 32, "highest_phonon_energy_meV": 67}, "ground_state": {"method": "r²SCAN", "program": "dft", "energy_above_hull_meV_per_atom": 5, "magnetic_order": "none"}, "notes_on_the_results": {"notes": ["The anisotropic transition temperature is from equations that let the gap vary over the Fermi surface, and follow the density of states away from the Fermi level. At a quarter of that temperature, the middle 90% of the states at the Fermi level have gaps of 0.59 to 1.12 meV, a spread of 58% of their mean.", "With an eighth of the points on the mesh for the Fermi surface, λ comes out 1% lower, and the transition 0.2 K lower. The full mesh's density of states is within 3% of the converged one. There were 2 runs, in which the phonons' mesh, the k-points and the Fermi surface's mesh stood for supercells of the following widths. At 14, 27 and 82 Å, the softest phonons depended much on their interpolation, and λ was 0.60. The run at 16, 32 and 95 Å gave this result."]}, "run_times": {"this_property": ["r²SCAN single point, 2 runs (8 atoms): 5 s (5×5×5 k-mesh) and 5 s (11×11×11 k-mesh) on 4 vCPUs.", "r²SCAN relaxation (8 atoms, 500 k-points, 2 steps): 5 s on 4 vCPUs (Intel Xeon 6975P-C).", "r²SCAN DFPT electron–phonon coupling with its ground state, Boltzmann resistivity and Eliashberg equations, 2 runs (8 atoms): 5.6 min (6×6×6 k-mesh, 3×3×3 q-mesh, 18×18×18 fine k- and q-mesh) and 6.8 min (256 k-points, 32-point q-mesh, 6,912-point fine k- and q-mesh) on 16 vCPUs (AMD EPYC).", "Together these used 3.3 vCPU-hours."]}}